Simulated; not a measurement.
{"material": "amorphous Ge₀.₇Si₀.₃O₂ on Ge₇Sn", "family": "amorphous insulators on silicon, germanium and other cubic channels", "design": {"channel": "Ge7Sn", "host": "Ge", "guest": "Si", "share": 0.3, "nitrogen": 0}, "what": "one cell of amorphous Ge₀.₇Si₀.₃O₂", "formula": "Ge26O74Si11", "method": "Quenched from the melt with the learned potential PET-MAD, which also gave the vibrations, and relaxed with its cell in r²SCAN (our DFT code). The gap with vibrations is from one snapshot, so its difference from the gap at rest is noisy. A gap is at Γ. It passes over one filled level for every 20 anions, and up to as many empty ones that are spread over fewer than ten atoms. The optical permittivity is from r²SCAN in VASP.", "check_against_measurements": {"summary": "This method failed its check, against internal photoemission from one group on 12 channels and photoemission from seven groups on silicon. Between channels, a change in the insulator's conduction edge over the channel's valence edge was 0.68 eV off (root mean square), where 0.5 was allowed and predicting no change gives 0.70. A change of insulator was 0.69 eV off for electrons, against 0.64, and 0.87 for holes, against 0.92. Without silica, both were about twice as far off as predicting no change. Against internal photoemission, the conduction edges of insulators other than silica lay 0.5 eV too low on silicon, on average, and 0.5 eV too high on germanium. Barriers for holes were 0.7 eV too high on average, and Al₂O₃'s and HfO₂'s on silicon 0.9 to 2.3 eV too high. Nine of the alloy channels weren't compared, SiGe among them. The channel's gap, which the barrier for electrons subtracts, is unchecked, as are the density, the permittivity and the bonds.", "properties": {}}, "caveats": ["By our own rule, a cell is partly crystallised if its cations' strongest Bragg peak is over half a perfect crystal's. Glassy ones have 0.15 to 0.4 of it, and some lie between.", "The hybrid's gaps of these glasses can miss those of real films by about 2 eV either way. Silica's is 9.9 eV against a measured 8.9 (Afanas'ev and Stesmans, 2000)."], "quench_ps": 14.4, "partly_crystallised": false, "density_g_cm3": 3.0, "optical_permittivity_zz": 2.335, "gap_ev": {"r2scan": 3.694, "hse06": 4.901, "dielectric_dependent_pbe0": 7.605, "dielectric_dependent_pbe0_with_vibrations": 7.521}, "cations": {"Ge": {"anions_around": 4.077, "median_bond_angstrom": 1.748}, "Si": {"anions_around": 4.091, "median_bond_angstrom": 1.622}}, "largest_force_left_ev_angstrom": 0.054, "structure_from_learned_potential": {"lattice_angstrom": [[12.304, 0.0, 0.0], [0.0, 12.304, 0.0], [0.0, 0.0, 12.304]], "sites_fractional": [["Ge", 0.3872, 0.1847, 0.7479], ["O", 0.0909, 0.2391, 0.9785], ["Si", 0.1184, 0.1633, 0.0839], ["O", 0.6266, 0.3112, 0.6055], ["O", 0.7894, 0.4296, 0.716], ["Ge", 0.1547, 0.8638, 0.8829], ["Ge", 0.2846, 0.2917, 0.1924], ["O", 0.976, 0.3579, 0.6149], ["O", 0.6879, 0.0144, 0.0638], ["O", 0.9753, 0.1101, 0.8626], ["O", 0.5087, 0.9525, 0.617], ["Ge", 0.3221, 0.4195, 0.6284], ["Si", 0.3894, 0.9982, 0.5797], ["O", 0.6299, 0.3242, 0.8381], ["O", 0.1845, 0.4131, 0.6544], ["O", 0.1355, 0.2254, 0.5182], ["O", 0.8987, 0.9356, 0.9704], ["O", 0.1493, 0.2468, 0.1806], ["O", 0.0305, 0.0175, 0.5505], ["Ge", 0.5517, 0.6018, 0.4484], ["O", 0.7513, 0.0745, 0.3483], ["O", 0.5189, 0.1494, 0.7854], ["Ge", 0.9898, 0.9488, 0.0854], ["Ge", 0.0465, 0.7021, 0.0488], ["O", 0.9478, 0.3219, 0.8442], ["O", 0.1334, 0.7336, 0.9365], ["O", 0.5691, 0.1181, 0.2327], ["O", 0.3759, 0.2486, 0.0904], ["O", 0.9795, 0.1281, 0.3562], ["O", 0.1932, 0.0558, 0.3852], ["Ge", 0.7413, 0.9139, 0.1446], ["Si", 0.6096, 0.1976, 0.867], ["O", 0.0353, 0.8204, 0.131], ["O", 0.7301, 0.2302, 0.1746], ["O", 0.8602, 0.9831, 0.7675], ["Ge", 0.8289, 0.8466, 0.7135], ["Ge", 0.5496, 0.7265, 0.9028], ["O", 0.2869, 0.9005, 0.8475], ["Si", 0.9897, 0.896, 0.5137], ["O", 0.846, 0.1936, 0.685], ["O", 0.225, 0.0926, 0.0542], ["O", 0.7553, 0.797, 0.068], ["Si", 0.6378, 0.9375, 0.6074], ["Ge", 0.6414, 0.3412, 0.4654], ["O", 0.4807, 0.6844, 0.7877], ["O", 0.5601, 0.2535, 0.3887], ["Ge", 0.3084, 0.5761, 0.4269], ["Ge", 0.6767, 0.1988, 0.3109], ["Ge", 0.8081, 0.7379, 0.95], ["Si", 0.3891, 0.9078, 0.9359], ["O", 0.4344, 0.6049, 0.3659], ["Ge", 0.8808, 0.0287, 0.3306], ["O", 0.328, 0.2385, 0.3172], ["O", 0.6227, 0.482, 0.4576], ["Si", 0.4872, 0.5923, 0.6958], ["Ge", 0.6368, 0.141, 0.1113], ["Ge", 0.6523, 0.3933, 0.7171], ["O", 0.6751, 0.8728, 0.2592], ["Ge", 0.3265, 0.1024, 0.3565], ["O", 0.2669, 0.674, 0.522], ["O", 0.0894, 0.9638, 0.9655], ["O", 0.4552, 0.7944, 0.1998], ["O", 0.7026, 0.0476, 0.6408], ["O", 0.0972, 0.5901, 0.1215], ["O", 0.2801, 0.4315, 0.1743], ["O", 0.92, 0.9115, 0.4019], ["O", 0.5754, 0.1918, 0.9932], ["O", 0.0938, 0.8183, 0.4955], ["O", 0.3405, 0.8299, 0.0308], ["O", 0.3032, 0.8996, 0.5634], ["O", 0.4164, 0.0301, 0.9742], ["O", 0.3876, 0.2984, 0.6627], ["O", 0.3647, 0.0083, 0.2552], ["Si", 0.0366, 0.2257, 0.8608], ["O", 0.6887, 0.8455, 0.6924], ["O", 0.9171, 0.661, 0.0028], ["Si", 0.9737, 0.9801, 0.8659], ["O", 0.7186, 0.1257, 0.8445], ["O", 0.4856, 0.868, 0.4016], ["O", 0.5072, 0.6457, 0.5769], ["O", 0.3119, 0.6468, 0.1338], ["O", 0.508, 0.8636, 0.8984], ["O", 0.3179, 0.2097, 0.8696], ["O", 0.6816, 0.9023, 0.4894], ["O", 0.644, 0.6944, 0.3942], ["O", 0.5877, 0.5153, 0.7259], ["O", 0.7576, 0.2946, 0.3972], ["O", 0.3734, 0.5266, 0.7035], ["O", 0.8743, 0.9613, 0.1927], ["Ge", 0.3912, 0.8753, 0.2962], ["Ge", 0.6219, 0.8336, 0.3817], ["O", 0.0242, 0.0815, 0.1258], ["O", 0.2699, 0.8178, 0.3444], ["O", 0.3393, 0.0724, 0.6775], ["O", 0.9093, 0.8356, 0.6], ["Ge", 0.8842, 0.3278, 0.717], ["O", 0.8688, 0.7674, 0.8217], ["Ge", 0.2194, 0.5582, 0.1896], ["Ge", 0.3415, 0.148, 0.9962], ["Si", 0.4008, 0.7326, 0.0972], ["Ge", 0.0826, 0.1105, 0.4539], ["O", 0.0517, 0.9023, 0.7865], ["O", 0.3352, 0.4506, 0.49], ["O", 0.4018, 0.076, 0.4737], ["O", 0.685, 0.6856, 0.8975], ["Ge", 0.1033, 0.3004, 0.6335], ["O", 0.4935, 0.6751, 0.0233], ["O", 0.1149, 0.2235, 0.7538], ["Si", 0.7809, 0.0929, 0.7348], ["Ge", 0.2339, 0.8068, 0.4821], ["O", 0.2039, 0.574, 0.33]]}, "structure_after_r2scan": {"lattice_angstrom": [[12.408, 0.242, -0.05], [0.242, 12.372, 0.17], [-0.05, 0.17, 12.196]], "sites_fractional": [["Ge", 0.3862, 0.1807, 0.7478], ["O", 0.0824, 0.2381, 0.9752], ["Si", 0.1173, 0.1618, 0.0816], ["O", 0.601, 0.3203, 0.6045], ["O", 0.7835, 0.4246, 0.69], ["Ge", 0.1544, 0.861, 0.8823], ["Ge", 0.2813, 0.2872, 0.192], ["O", 0.9754, 0.3532, 0.601], ["O", 0.6828, 0.0174, 0.0692], ["O", 0.9877, 0.1124, 0.8408], ["O", 0.5107, 0.9473, 0.6215], ["Ge", 0.3236, 0.4175, 0.623], ["Si", 0.3895, 0.9929, 0.5875], ["O", 0.638, 0.3211, 0.8366], ["O", 0.1831, 0.4213, 0.6263], ["O", 0.1365, 0.2208, 0.5155], ["O", 0.8994, 0.9548, 0.9677], ["O", 0.1492, 0.2436, 0.1766], ["O", 0.0287, 0.0198, 0.5537], ["Ge", 0.5543, 0.6071, 0.4557], ["O", 0.7498, 0.074, 0.3436], ["O", 0.5215, 0.1561, 0.7803], ["Ge", 0.9897, 0.9526, 0.0835], ["Ge", 0.0455, 0.7026, 0.0502], ["O", 0.9425, 0.3207, 0.8309], ["O", 0.1327, 0.7324, 0.9389], ["O", 0.5645, 0.119, 0.238], ["O", 0.3735, 0.238, 0.0939], ["O", 0.975, 0.1319, 0.3554], ["O", 0.1889, 0.0516, 0.3871], ["Ge", 0.7449, 0.9161, 0.148], ["Si", 0.6102, 0.1971, 0.8655], ["O", 0.0309, 0.8205, 0.1292], ["O", 0.7173, 0.2342, 0.1752], ["O", 0.8623, 0.9871, 0.7628], ["Ge", 0.8344, 0.8505, 0.7164], ["Ge", 0.5492, 0.7209, 0.9047], ["O", 0.2836, 0.8973, 0.8445], ["Si", 0.9935, 0.8991, 0.518], ["O", 0.8354, 0.1949, 0.6761], ["O", 0.2233, 0.0906, 0.048], ["O", 0.7609, 0.8062, 0.0646], ["Si", 0.6392, 0.9404, 0.6098], ["Ge", 0.6307, 0.3451, 0.464], ["O", 0.4714, 0.6727, 0.7986], ["O", 0.5509, 0.2699, 0.3781], ["Ge", 0.3183, 0.5826, 0.4277], ["Ge", 0.6687, 0.2008, 0.3132], ["Ge", 0.8074, 0.7346, 0.9532], ["Si", 0.3862, 0.9032, 0.9318], ["O", 0.4407, 0.6186, 0.3677], ["Ge", 0.8813, 0.0325, 0.3297], ["O", 0.3203, 0.2349, 0.3216], ["O", 0.6287, 0.4868, 0.4537], ["Si", 0.4838, 0.5845, 0.7045], ["Ge", 0.6295, 0.1431, 0.1147], ["Ge", 0.6501, 0.3925, 0.7132], ["O", 0.6855, 0.8613, 0.2619], ["Ge", 0.3194, 0.0986, 0.3608], ["O", 0.2702, 0.6727, 0.5265], ["O", 0.0899, 0.9618, 0.9636], ["O", 0.4537, 0.7936, 0.2025], ["O", 0.696, 0.0514, 0.6413], ["O", 0.1029, 0.5929, 0.1263], ["O", 0.2778, 0.4263, 0.1714], ["O", 0.9256, 0.9154, 0.4032], ["O", 0.5693, 0.1903, 0.9906], ["O", 0.1, 0.8224, 0.5032], ["O", 0.3412, 0.8252, 0.029], ["O", 0.308, 0.8948, 0.5719], ["O", 0.4134, 0.0237, 0.969], ["O", 0.367, 0.2844, 0.6499], ["O", 0.361, 0.0093, 0.2575], ["Si", 0.0383, 0.2292, 0.8522], ["O", 0.6956, 0.8484, 0.6952], ["O", 0.9185, 0.6577, 0.0088], ["Si", 0.9775, 0.9851, 0.8615], ["O", 0.7191, 0.1225, 0.8454], ["O", 0.4898, 0.8715, 0.4018], ["O", 0.4994, 0.6396, 0.5839], ["O", 0.3214, 0.6403, 0.1359], ["O", 0.5041, 0.8575, 0.8923], ["O", 0.3221, 0.2129, 0.8703], ["O", 0.6827, 0.911, 0.4899], ["O", 0.6486, 0.7001, 0.4161], ["O", 0.5929, 0.517, 0.7368], ["O", 0.7477, 0.2835, 0.4088], ["O", 0.3796, 0.5084, 0.7113], ["O", 0.8754, 0.9658, 0.192], ["Ge", 0.3923, 0.8753, 0.2986], ["Ge", 0.6266, 0.8375, 0.3867], ["O", 0.0285, 0.0797, 0.1276], ["O", 0.2749, 0.8192, 0.3505], ["O", 0.3431, 0.0637, 0.6887], ["O", 0.9144, 0.8373, 0.6032], ["Ge", 0.8821, 0.3242, 0.7009], ["O", 0.8717, 0.7724, 0.8298], ["Ge", 0.2264, 0.557, 0.1905], ["Ge", 0.3408, 0.1433, 0.9964], ["Si", 0.4044, 0.7294, 0.101], ["Ge", 0.0791, 0.1108, 0.454], ["O", 0.0511, 0.9008, 0.7847], ["O", 0.3567, 0.4568, 0.4894], ["O", 0.3953, 0.0727, 0.4799], ["O", 0.6868, 0.6845, 0.9004], ["Ge", 0.1076, 0.3063, 0.6237], ["O", 0.5018, 0.6745, 0.0315], ["O", 0.125, 0.2407, 0.7529], ["Si", 0.7772, 0.0947, 0.7318], ["Ge", 0.2385, 0.8081, 0.489], ["O", 0.2147, 0.5735, 0.3313]]}, "run_times": ["r²SCAN and HSE06 on the channel's crystal in our DFT code (8 atoms): 55 s on 16 vCPUs (Intel Xeon).", "melt, quench and vibrations of the glass with PET-MAD, 6 runs (111 atoms): 1,515 to 1,641 s each on 4 vCPUs (AMD EPYC).", "r²SCAN relaxation of the glass in our DFT code, 6 runs (111 atoms): 100 to 684 s each on 16 vCPUs (AMD EPYC).", "levels of the glass in our DFT code, once with HSE06 and twice with dielectric-dependent PBE0, 6 runs (111 atoms): 326 to 715 s each on 16 vCPUs (AMD EPYC, Intel Xeon).", "melt and quench of the insulator on the channel with PET-MAD, 10 runs (254 atoms): 689 to 1,844 s each on 16 vCPUs (AMD EPYC, Intel Xeon).", "r²SCAN relaxation of the stack in our DFT code, 10 runs (254 atoms): 304 to 1,324 s each on 16 vCPUs (AMD EPYC, Intel Xeon)."]}